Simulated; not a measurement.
{"subject": "A step of wet etching: the Si–Sn bond of SiH₂(OH)–SnH₃, attacked in water by H₂O₂, as an oxidant, with 3 further water molecules", "context": "The cluster is a free molecule that stands for one site of SiGeSn, with no lattice to hold it. The etchant is met in peroxide baths. Clusters and etchants are crossed systematically, so this needn't be a workable etch, and one step's rate isn't a film's etch rate.", "cluster_smiles": "O[SiH2:1][SnH3:2]", "etchant_smiles": "[OH:3][OH:4]", "numbered_atoms": "1 is the centre, 2 leaves it, and 3 or an atom like it attacks, and parts from 4. Protons on N, O, S and halogens are free to move, so the names are of the starting forms.", "total_charge": 0, "method": {"search": "A learned potential (OrbMol-v2), with a correction for the solvent that we fitted to DFT, searched at random for the complexes, intermediates and saddles, with protons passing directly or by way of the other molecules. It kept only paths on which the named etchant breaks the named bond, though a water may bind the centre too, and which leave the cluster's other bonds whole. So an attack by another of the molecules, on another bond or on a capping group may be faster. Most of that search ran on a quicker network that we taught to copy the potential, which then refined the lowest. A further search sought only a 1,2-shift, in which the oxidant's O binds one end of the bond, and the other end moves on to it as the oxidant splits. All structures are closed shells, so no path by way of radicals, or of the solid's own electrons and holes, was searched.", "structures_and_vibrations": "B3LYP-D4 in PySCF, in a C-PCM continuum of water with SMD's radii (but at least 2 Å for metals), then converged the lowest candidates, followed each saddle downhill to both its ends by relaxations in short steps, and gave the vibrations, by differences of its forces. Its basis is def2-SVP on H to F, and def2-TZVP on heavier atoms without the main groups' f functions, with diffuse functions on N, chalcogens and halogens. Every structure, vibration and energy here is from DFT or beyond. ", "energies": "Final energies are single points by PySCF, in the def2-TZVPD basis with density fitting, in SMD's continuum of water at 25 °C, with SMD18's radii for Br and I and at least 2 Å for each metal. Elements past Kr have def2's scalar-relativistic core potentials, and there is no other relativity, no spin–orbit coupling and no counterpoise correction. The second continuum is C-PCM, with 1.2 times the van der Waals radii (1.32 Å for H, and at least 2.4 Å for metals) and no surface tensions. The values in a vacuum are on the same structures. There most ions with two or more negative charges don't bind their last electrons, which only the basis holds in. CCSD(T) is a composite estimate of its basis limit in a vacuum, with ωB97M-V's solvation energy added: Hartree–Fock in quadruple zeta, MP2's correlation extrapolated from triple and quadruple zeta (both by PySCF), and Psi4's DLPNO-CCSD(T) less its local MP2 in triple zeta, with its normal cut-offs, but for a tight one on pairs and looser ones on triples. The bases are jun-cc-pV(n+d)Z for H, B to F and Al to Cl, cc-pwCVnZ for the d block, and aug-cc-pwCVnZ less its highest diffuse shell for the heavier p block, with core potentials from Cu on. The d block's outer cores and the heavier p block's d shells are correlated, and other cores are frozen. On 14 small reactions of ours, the local approximation was 0.014 eV (0.6% of their mean size) from canonical CCSD(T) on average, and at most 0.04 eV (3%), and bound every complex a little too weakly.", "charges_and_bond_orders": "Charges, Wiberg's bond orders (both in intrinsic atomic orbitals) and frontier levels are ωB97M-V's in SMD. Atoms are numbered by their lines in that point's own structure, and angles are in degrees.", "free_energies": "A free energy adds to each method's energy the zero-point and thermal terms of a rigid rotor and harmonic oscillator, with Grimme's free-rotor entropy for soft modes, at 1 mol/L. Each state is the lowest arrangement that was found for it, with no symmetry number or entropy of conformers, so values are for one bond. Changes of conformer and of hydrogen bonds, the moves of protons away from an intermediate's centre or within the reactants' and products' complexes, and a metal's uptake of water are all taken to be fast.", "barriers_and_rates": "The barrier is the largest rise in free energy along the path, from the separate reactants, their complex, or any intermediate that is reached before that rise's top. B3LYP-D4, with estimated thermal terms, judges which minima off the path are so reached. But where such a minimum seemed deep enough to raise the barrier, and its way in lay within about 30 kJ/mol of that top, ωB97M-V at 25 °C settles it for all methods. Every method's barrier is along the path that is lowest by ωB97M-V, which needn't be its own lowest. Rates are Eyring's, with no tunnelling or recrossing. The continuum is that of pure water at 25 °C at every temperature, which is a rough stand-in for a hot or concentrated bath, and its own entropy is counted in the energy. Bringing molecules together costs a gas's entropy here, so a barrier from the separate reactants probably grows too fast with temperature, by roughly 15 kJ/mol in 100 K, and these rates give no reliable activation energy."}, "known_errors": "These calculations missed their check against measurements, in every method. On 31 measured rates of molecules in water, ωB97M-V's barriers are 13 kJ/mol (17%) off on average, which is over a hundredfold in rate. It orders 49 of 53 clearly different pairs of molecules' rates rightly, but its differences are about as far off as the measured ones are large. Against 19 etch rates of Si, Ge and their compounds, each taken as one site's barrier, it's 27 kJ/mol (30%) off, and orders only 16 of 21 clear pairs rightly, so it doesn't predict selectivities. Its 22 activation energies are 30 kJ/mol (51%) too low on average. No molecule tested an oxidation, fluoride's attack on Si, or any bond of Si or Ge but Si–O, and nothing tested HfO₂, ZrO₂, a low-k film or any III–V compound but AlN. In our oxidations by peroxides, ωB97M-V is on average 14 kJ/mol (about 12% of the barrier) above CCSD(T) at 100 highest saddles whose O–O is over 1.7 Å, by up to 49, but on average level with it at 292 shorter ones. So a barrier with a long O–O is probably too high, and its choice between two mechanisms with unlike O–O lengths is unreliable. The products' complex is the lowest oxidised form that was found, which may lie further steps beyond the last saddle. In our own tests, three new searches in place of the one, with an earlier and less thorough way of following them up, moved 102 barriers by 4 kJ/mol (6%) on average, 13 of them by over 10, and by at most 26. Converging and vibrating the structures again in a triple-zeta basis on every atom moved 21 smaller cases' barriers by 1.2 kJ/mol (1.4%) on average, and by at most 4. The forces leave out the grid's response. Adding it, on a finer grid, moved 34 structures' free energies by 0.3 kJ/mol on average (0.4% of a typical barrier), and by at most 3.", "separate_reactants": {"about": "The zero of every level is the cluster alone at 1 mol/L, and the etchant together with its waters at 1 mol/L, each in the continuum.", "cluster": {"centre": "Si2", "centre's_charge": 0.81, "centre's_neighbours": [{"atoms": "Si2–Sn3", "group": "SnH₃, which leaves", "length_ang": 2.585, "bond_order": 0.94, "charge": 0.49}, {"atoms": "Si2–O1", "group": "OH", "length_ang": 1.669, "bond_order": 0.74, "charge": -0.91, "hydrogen_bonds_accepted": 0, "angle_from_the_leaving_atom": 112}, {"atoms": "Si2–H5", "group": "H", "length_ang": 1.483, "bond_order": 0.93, "charge": -0.15, "angle_from_the_leaving_atom": 111}, {"atoms": "Si2–H6", "group": "H", "length_ang": 1.489, "bond_order": 0.9, "charge": -0.18, "angle_from_the_leaving_atom": 110}], "highest_filled_eV": -9.332, "lowest_empty_eV": 0.867}, "etchant_with_its_waters": {"molecules": "H₂O₂ + 3 H₂O", "highest_filled_eV": -10.452}}, "mechanism": "oxidation in several steps", "lowest_path_found": [{"point": "the reactants' complex", "molecules": "SiSnH₆O + H₂O₂ + 3 H₂O", "free_energy_at_25_C_kJ_per_mol": {"ωB97M-V": 24.0, "PBE0-D3(BJ)": 17.0, "r²SCAN-D4": 17.8, "LC-ωPBE-D3(BJ)": 23.1, "CCSD(T)": 27.5, "ωB97M-V in C-PCM": 28.1}, "energy_without_thermal_terms_by_ωB97M-V_kJ_per_mol": -31.2, "centre": "Si2", "centre's_charge": 0.8, "centre's_neighbours": [{"atoms": "Si2–Sn3", "group": "SnH₃, which leaves", "length_ang": 2.585, "bond_order": 0.95, "charge": 0.49}, {"atoms": "Si2–O1", "group": "OH", "length_ang": 1.662, "bond_order": 0.75, "charge": -0.9, "hydrogen_bonds_accepted": 1, "angle_from_the_leaving_atom": 112}, {"atoms": "Si2–H10", "group": "H", "length_ang": 1.488, "bond_order": 0.91, "charge": -0.17, "angle_from_the_leaving_atom": 109}, {"atoms": "Si2–H11", "group": "H", "length_ang": 1.484, "bond_order": 0.93, "charge": -0.15, "angle_from_the_leaving_atom": 111}], "imaginary_modes_counted_as_real_per_cm": ["19i"]}, {"point": "saddle 1", "what": "Between the two ends of its descents, Si2–O4 forms, H17 moves from O4 to O6 and H20 moves from O6 to O7.", "unstable_mode_per_cm": "535i", "that_mode_mostly_changes": ["O6–H20", "O7–H20"], "free_energy_at_25_C_kJ_per_mol": {"ωB97M-V": 69.5, "PBE0-D3(BJ)": 62.7, "r²SCAN-D4": 48.7, "LC-ωPBE-D3(BJ)": 70.6, "CCSD(T)": 84.7, "ωB97M-V in C-PCM": 73.9}, "energy_without_thermal_terms_by_ωB97M-V_kJ_per_mol": 19.4, "note": "By ωB97M-V, with the thermal terms, it lies under a neighbouring minimum, and so is no barrier from that side.", "centre": "Si2", "centre's_charge": 0.85, "centre's_neighbours": [{"atoms": "Si2–Sn3", "group": "SnH₃, which leaves", "length_ang": 2.634, "bond_order": 0.85, "charge": 0.36}, {"atoms": "Si2–O1", "group": "OH", "length_ang": 1.786, "bond_order": 0.53, "charge": -0.91, "hydrogen_bonds_accepted": 1, "angle_from_the_leaving_atom": 93}, {"atoms": "Si2–O4", "group": "O(O)", "length_ang": 1.891, "bond_order": 0.44, "charge": -0.53, "hydrogen_bonds_accepted": 1, "angle_from_the_leaving_atom": 80}, {"atoms": "Si2–H10", "group": "H", "length_ang": 1.487, "bond_order": 0.89, "charge": -0.2, "angle_from_the_leaving_atom": 127}, {"atoms": "Si2–H11", "group": "H", "length_ang": 1.489, "bond_order": 0.9, "charge": -0.19, "angle_from_the_leaving_atom": 116}], "other_changing_bonds": [{"atoms": "O6–H17", "length_ang": 1.022, "bond_order": 0.67}, {"atoms": "O6–H20", "length_ang": 1.237, "bond_order": 0.39}, {"atoms": "O7–H20", "length_ang": 1.184, "bond_order": 0.44}]}, {"point": "intermediate 1", "what": "an adduct", "molecules": "SiSnH₇O₃⁻ + H₃O⁺ + 2 H₂O", "free_energy_at_25_C_kJ_per_mol": {"ωB97M-V": 75.6, "PBE0-D3(BJ)": 70.2, "r²SCAN-D4": 56.4, "LC-ωPBE-D3(BJ)": 78.4, "CCSD(T)": 89.5, "ωB97M-V in C-PCM": 85.2}, "energy_without_thermal_terms_by_ωB97M-V_kJ_per_mol": 17.0, "centre": "Si2", "centre's_charge": 0.86, "centre's_neighbours": [{"atoms": "Si2–Sn3", "group": "SnH₃, which leaves", "length_ang": 2.637, "bond_order": 0.85, "charge": 0.36}, {"atoms": "Si2–O1", "group": "OH", "length_ang": 1.794, "bond_order": 0.52, "charge": -0.9, "hydrogen_bonds_accepted": 1, "angle_from_the_leaving_atom": 93}, {"atoms": "Si2–O5", "group": "O(O)", "length_ang": 1.869, "bond_order": 0.46, "charge": -0.55, "hydrogen_bonds_accepted": 1, "angle_from_the_leaving_atom": 80}, {"atoms": "Si2–H10", "group": "H", "length_ang": 1.49, "bond_order": 0.9, "charge": -0.19, "angle_from_the_leaving_atom": 115}, {"atoms": "Si2–H11", "group": "H", "length_ang": 1.488, "bond_order": 0.89, "charge": -0.2, "angle_from_the_leaving_atom": 128}]}, {"point": "saddle 2", "what": "Between the two ends of its descents, H19 moves from O7 to O8 and H21 moves from O8 to O1.", "unstable_mode_per_cm": "460i", "that_mode_mostly_changes": ["O8–H19", "O7–H19"], "free_energy_at_25_C_kJ_per_mol": {"ωB97M-V": 68.9, "PBE0-D3(BJ)": 62.1, "r²SCAN-D4": 48.5, "LC-ωPBE-D3(BJ)": 70.0, "CCSD(T)": 84.0, "ωB97M-V in C-PCM": 72.6}, "energy_without_thermal_terms_by_ωB97M-V_kJ_per_mol": 18.8, "note": "By ωB97M-V, with the thermal terms, it lies under a neighbouring minimum, and so is no barrier from that side.", "centre": "Si2", "centre's_charge": 0.85, "centre's_neighbours": [{"atoms": "Si2–Sn3", "group": "SnH₃, which leaves", "length_ang": 2.629, "bond_order": 0.86, "charge": 0.36}, {"atoms": "Si2–O1", "group": "OH", "length_ang": 1.811, "bond_order": 0.5, "charge": -0.89, "hydrogen_bonds_accepted": 1, "angle_from_the_leaving_atom": 91}, {"atoms": "Si2–O4", "group": "O(O)", "length_ang": 1.858, "bond_order": 0.46, "charge": -0.55, "hydrogen_bonds_accepted": 1, "angle_from_the_leaving_atom": 82}, {"atoms": "Si2–H10", "group": "H", "length_ang": 1.488, "bond_order": 0.89, "charge": -0.2, "angle_from_the_leaving_atom": 126}, {"atoms": "Si2–H11", "group": "H", "length_ang": 1.489, "bond_order": 0.9, "charge": -0.19, "angle_from_the_leaving_atom": 117}], "other_changing_bonds": [{"atoms": "O1–H21", "length_ang": 1.559, "bond_order": 0.18}, {"atoms": "O7–H19", "length_ang": 1.165, "bond_order": 0.46}, {"atoms": "O8–H19", "length_ang": 1.26, "bond_order": 0.38}, {"atoms": "O8–H21", "length_ang": 1.026, "bond_order": 0.66}]}, {"point": "intermediate 2", "what": "an adduct", "molecules": "SiSnH₈O₃ + 3 H₂O", "free_energy_at_25_C_kJ_per_mol": {"ωB97M-V": 35.4, "PBE0-D3(BJ)": 39.0, "r²SCAN-D4": 34.0, "LC-ωPBE-D3(BJ)": 39.3, "CCSD(T)": 43.5, "ωB97M-V in C-PCM": 33.7}, "energy_without_thermal_terms_by_ωB97M-V_kJ_per_mol": -16.9, "centre": "Si2", "centre's_charge": 0.74, "centre's_neighbours": [{"atoms": "Si2–Sn3", "group": "SnH₃, which leaves", "length_ang": 2.582, "bond_order": 0.94, "charge": 0.49}, {"atoms": "Si2–O1", "group": "OH₂", "length_ang": 2.339, "bond_order": 0.2, "charge": -0.75, "hydrogen_bonds_accepted": 0, "angle_from_the_leaving_atom": 85}, {"atoms": "Si2–O4", "group": "O(O)", "length_ang": 1.757, "bond_order": 0.58, "charge": -0.54, "hydrogen_bonds_accepted": 1, "angle_from_the_leaving_atom": 93}, {"atoms": "Si2–H10", "group": "H", "length_ang": 1.476, "bond_order": 0.92, "charge": -0.16, "angle_from_the_leaving_atom": 121}, {"atoms": "Si2–H11", "group": "H", "length_ang": 1.478, "bond_order": 0.92, "charge": -0.15, "angle_from_the_leaving_atom": 118}]}, {"point": "saddle 3", "what": "Between the two ends of its descents, Sn3–O4 forms, Si2–Sn3 breaks, O4–O5 breaks and H15 moves from O1 to O5.", "unstable_mode_per_cm": "272i", "that_mode_mostly_changes": ["O4–O5", "Sn3–O4"], "free_energy_at_25_C_kJ_per_mol": {"ωB97M-V": 74.6, "PBE0-D3(BJ)": 62.3, "r²SCAN-D4": 37.3, "LC-ωPBE-D3(BJ)": 91.0, "CCSD(T)": 72.1, "ωB97M-V in C-PCM": 68.7}, "energy_without_thermal_terms_by_ωB97M-V_kJ_per_mol": 21.6, "centre": "Si2", "centre's_charge": 0.95, "centre's_neighbours": [{"atoms": "Si2–Sn3", "group": "SnH₃, which leaves", "length_ang": 2.711, "bond_order": 0.72, "charge": 0.38}, {"atoms": "Si2–O1", "group": "OH₂", "length_ang": 1.886, "bond_order": 0.4, "charge": -0.72, "hydrogen_bonds_accepted": 0, "angle_from_the_leaving_atom": 165}, {"atoms": "Si2–O4", "group": "O(O)", "length_ang": 1.723, "bond_order": 0.65, "charge": -0.56, "hydrogen_bonds_accepted": 1, "angle_from_the_leaving_atom": 76}, {"atoms": "Si2–H10", "group": "H", "length_ang": 1.479, "bond_order": 0.89, "charge": -0.18, "angle_from_the_leaving_atom": 98}, {"atoms": "Si2–H11", "group": "H", "length_ang": 1.485, "bond_order": 0.86, "charge": -0.19, "angle_from_the_leaving_atom": 94}], "other_changing_bonds": [{"atoms": "Sn3–O4", "length_ang": 2.841, "bond_order": 0.1}, {"atoms": "O4–O5", "length_ang": 1.575, "bond_order": 0.86}]}, {"point": "the products' complex", "molecules": "SiSnH₆O₂ + 4 H₂O", "free_energy_at_25_C_kJ_per_mol": {"ωB97M-V": -442.2, "PBE0-D3(BJ)": -425.4, "r²SCAN-D4": -440.4, "LC-ωPBE-D3(BJ)": -437.5, "CCSD(T)": -449.7, "ωB97M-V in C-PCM": -434.3}, "energy_without_thermal_terms_by_ωB97M-V_kJ_per_mol": -503.1, "centre": "Si2", "centre's_charge": 1.36, "centre's_neighbours": [{"atoms": "Si2–Sn3", "group": "SnH₃(O), which leaves", "length_ang": 3.373, "bond_order": 0, "charge": 1.05}, {"atoms": "Si2–O1", "group": "OH", "length_ang": 1.655, "bond_order": 0.75, "charge": -0.91, "hydrogen_bonds_accepted": 1}, {"atoms": "Si2–O4", "group": "O(Sn)", "length_ang": 1.632, "bond_order": 0.8, "charge": -1.03, "hydrogen_bonds_accepted": 1}, {"atoms": "Si2–H10", "group": "H", "length_ang": 1.486, "bond_order": 0.85, "charge": -0.21}, {"atoms": "Si2–H11", "group": "H", "length_ang": 1.479, "bond_order": 0.88, "charge": -0.2}]}], "barrier": {"at_25_C_kJ_per_mol": {"ωB97M-V": 75.6, "PBE0-D3(BJ)": 70.2, "r²SCAN-D4": 56.4, "LC-ωPBE-D3(BJ)": 91.0, "CCSD(T)": 89.5, "ωB97M-V in C-PCM": 85.2}, "range_over_the_methods_kJ_per_mol": 34.6, "that_range_as_percent_of_ωB97M-V's_barrier": 46, "by_ωB97M-V_it_runs": "from the separate reactants to intermediate 1", "its_parts_by_ωB97M-V_kJ_per_mol": {"energy_in_a_vacuum": -6.8, "the_continuum": 23.8, "zero_point_energy": 4.3, "thermal_enthalpy": -2.6, "minus_T_times_entropy": 57.0}, "the_same_rise_by_the_structures'_B3LYP-D4_kJ_per_mol": 79.1}, "rates": [{"celsius": 25, "barrier_by_ωB97M-V_kJ_per_mol": 75.6, "log10_of_the_rate_per_second_with_1_mol_per_L_of_etchant": {"ωB97M-V": -0.5, "PBE0-D3(BJ)": 0.5, "r²SCAN-D4": 2.9, "LC-ωPBE-D3(BJ)": -3.1, "CCSD(T)": -2.9, "ωB97M-V in C-PCM": -2.1}, "log10_of_the_dilute_rate_constant_from_the_separate_reactants_by_ωB97M-V_L_per_mol_s": -0.5}, {"celsius": 80, "barrier_by_ωB97M-V_kJ_per_mol": 86.5, "log10_of_the_rate_per_second_with_1_mol_per_L_of_etchant": {"ωB97M-V": 0.1, "PBE0-D3(BJ)": 0.9, "r²SCAN-D4": 2.9, "LC-ωPBE-D3(BJ)": -2.1, "CCSD(T)": -2.0, "ωB97M-V in C-PCM": -1.3}}], "another_path": {"mechanism": "oxidation in several steps", "points": ["the reactants' complex", {"point": "saddle 4", "what": "Between the two ends of its descents, Si2–O5 forms, Si2–Sn3 breaks and H16 moves from O5 to O6.", "unstable_mode_per_cm": "520i", "that_mode_mostly_changes": ["O6–H16", "O5–H16"], "free_energy_at_25_C_kJ_per_mol": {"ωB97M-V": 62.6, "PBE0-D3(BJ)": 55.9, "r²SCAN-D4": 45.0, "LC-ωPBE-D3(BJ)": 67.6, "CCSD(T)": 70.2, "ωB97M-V in C-PCM": 60.8}, "energy_without_thermal_terms_by_ωB97M-V_kJ_per_mol": 19.8, "centre": "Si2", "centre's_charge": 0.97, "centre's_neighbours": [{"atoms": "Si2–Sn3", "group": "SnH₃, which leaves", "length_ang": 2.721, "bond_order": 0.78, "charge": 0.26}, {"atoms": "Si2–O1", "group": "OH", "length_ang": 1.69, "bond_order": 0.7, "charge": -0.87, "hydrogen_bonds_accepted": 1, "angle_from_the_leaving_atom": 97}, {"atoms": "Si2–O5", "group": "OH(O)", "length_ang": 1.946, "bond_order": 0.34, "charge": -0.44, "hydrogen_bonds_accepted": 0, "angle_from_the_leaving_atom": 174}, {"atoms": "Si2–H10", "group": "H", "length_ang": 1.481, "bond_order": 0.87, "charge": -0.19, "angle_from_the_leaving_atom": 94}, {"atoms": "Si2–H11", "group": "H", "length_ang": 1.488, "bond_order": 0.85, "charge": -0.2, "angle_from_the_leaving_atom": 93}], "other_changing_bonds": [{"atoms": "O5–H16", "length_ang": 1.204, "bond_order": 0.42}, {"atoms": "O6–H16", "length_ang": 1.214, "bond_order": 0.41}]}, {"point": "intermediate 3", "what": "an intermediate with the bond broken and a new group on the centre", "molecules": "SiH₄O₃ + SnH₃⁻ + H₃O⁺ + 2 H₂O", "free_energy_at_25_C_kJ_per_mol": {"ωB97M-V": 52.6, "PBE0-D3(BJ)": 48.9, "r²SCAN-D4": 37.1, "LC-ωPBE-D3(BJ)": 73.0, "CCSD(T)": 63.0, "ωB97M-V in C-PCM": 53.1}, "energy_without_thermal_terms_by_ωB97M-V_kJ_per_mol": -1.2, "centre": "Si2", "centre's_charge": 1.36, "centre's_neighbours": [{"atoms": "Si2–Sn3", "group": "SnH₃, which leaves", "length_ang": 4.404, "bond_order": 0, "charge": -0.15}, {"atoms": "Si2–O1", "group": "OH", "length_ang": 1.642, "bond_order": 0.78, "charge": -0.89, "hydrogen_bonds_accepted": 1, "angle_from_the_leaving_atom": 47}, {"atoms": "Si2–O5", "group": "O(O)", "length_ang": 1.694, "bond_order": 0.67, "charge": -0.54, "hydrogen_bonds_accepted": 0, "angle_from_the_leaving_atom": 91}, {"atoms": "Si2–H10", "group": "H", "length_ang": 1.474, "bond_order": 0.89, "charge": -0.17, "angle_from_the_leaving_atom": 76}, {"atoms": "Si2–H11", "group": "H", "length_ang": 1.471, "bond_order": 0.9, "charge": -0.17, "angle_from_the_leaving_atom": 153}]}, {"point": "saddle 5", "what": "Between the two ends of its descents, Sn3–O5 forms, O4–O5 breaks and H20 moves from O7 to O4.", "unstable_mode_per_cm": "251i", "that_mode_mostly_changes": ["O4–O5", "Sn3–O5"], "free_energy_at_25_C_kJ_per_mol": {"ωB97M-V": 82.4, "PBE0-D3(BJ)": 73.6, "r²SCAN-D4": 49.0, "LC-ωPBE-D3(BJ)": 110.3, "CCSD(T)": 88.0, "ωB97M-V in C-PCM": 83.4}, "energy_without_thermal_terms_by_ωB97M-V_kJ_per_mol": 28.4, "centre": "Si2", "centre's_charge": 1.28, "centre's_neighbours": [{"atoms": "Si2–Sn3", "group": "SnH₃, which leaves", "length_ang": 3.373, "bond_order": 0.17, "charge": -0.07}, {"atoms": "Si2–O1", "group": "OH", "length_ang": 1.664, "bond_order": 0.73, "charge": -0.87, "hydrogen_bonds_accepted": 1, "angle_from_the_leaving_atom": 84}, {"atoms": "Si2–O5", "group": "O(O)", "length_ang": 1.705, "bond_order": 0.66, "charge": -0.55, "hydrogen_bonds_accepted": 0, "angle_from_the_leaving_atom": 59}, {"atoms": "Si2–H10", "group": "H", "length_ang": 1.472, "bond_order": 0.88, "charge": -0.18, "angle_from_the_leaving_atom": 81}, {"atoms": "Si2–H11", "group": "H", "length_ang": 1.476, "bond_order": 0.87, "charge": -0.18, "angle_from_the_leaving_atom": 164}], "other_changing_bonds": [{"atoms": "Sn3–O5", "length_ang": 2.903, "bond_order": 0.1}, {"atoms": "O4–O5", "length_ang": 1.546, "bond_order": 0.92}]}, "the products' complex"], "barrier_at_25_C_kJ_per_mol": {"ωB97M-V": 82.4, "PBE0-D3(BJ)": 73.6, "r²SCAN-D4": 49.0, "LC-ωPBE-D3(BJ)": 110.3, "CCSD(T)": 88.0, "ωB97M-V in C-PCM": 83.4}}, "net_reaction": {"about": "That bond's reaction with the neutral reagent, between separate molecules in the continuum with no explicit water, each at 1 mol/L but for water, which is pure. The path's own products may differ from these, as by taking up water. Against eight measured equilibria, ωB97M-V's net reactions are 28 kJ/mol (109%) too favourable for the four in which HF replaces a borate's OH, and 6 (47%) off on average for the rest.", "smiles": "OO + O[SiH2][SnH3] >> O + O[SiH2][O][SnH3]", "free_energy_at_25_C_kJ_per_mol": {"ωB97M-V": -458.2, "PBE0-D3(BJ)": -435.7, "r²SCAN-D4": -450.5, "LC-ωPBE-D3(BJ)": -452.5, "CCSD(T)": -470.6, "ωB97M-V in C-PCM": -451.0}, "energy_without_thermal_terms_by_ωB97M-V_kJ_per_mol": -473.8}, "other_saddles_or_held_points": {"about": "These are the structures' own B3LYP-D4 energies, with no thermal terms, above the reactants' complex. None is on the paths above.", "list": [{"between": ["the products' complex", "a side reaction's product"], "is_a_saddle": true, "energy_kJ_per_mol": 56.5, "changing_bonds_ang": ["O–Si 2.37", "Si–Sn 2.62", "Sn–O 3.11", "O–O 1.47", "O–H 1.99"]}, {"between": ["the products' complex", "intermediate 1"], "is_a_saddle": true, "energy_kJ_per_mol": 61.2, "changing_bonds_ang": ["Si–Sn 2.73", "Si–O 1.77", "Sn–O 2.79", "O–O 1.59", "O–H 1.02"]}]}, "starts_in_the_search": 14816, "series": ["MH₂(OH)–M′H₃, in which what changes is the elements M and M′", "SiH₂(OH)–SnH₃ with each etchant"], "structures_ang": {"the separate cluster": ["O 0.509 0.593 -2.043", "Si 0.985 0.416 -0.453", "Sn -0.856 -0.653 1.013", "H -0.307 1.084 -2.225", "H 2.187 -0.449 -0.518", "H 1.383 1.733 0.118", "H -0.373 -0.714 2.661", "H -2.317 0.249 0.933", "H -1.211 -2.258 0.513"], "the reactants' complex": ["O -0.495 0.879 -1.621", "Si 0.183 2.192 -0.859", "Sn 0.187 1.911 1.711", "O 2.416 -1.360 0.645", "O 1.388 -2.225 0.131", "O -2.465 -0.309 -0.336", "O -1.031 -1.783 1.445", "O 1.104 -1.220 -2.296", "H 0.502 -0.452 -2.134", "H -0.546 3.438 -1.218", "H 1.570 2.302 -1.374", "H 0.874 3.277 2.495", "H 1.120 0.546 2.198", "H -1.389 1.674 2.348", "H 1.908 -0.661 1.109", "H -1.278 0.433 -1.178", "H -2.974 -0.926 -0.883", "H -1.984 -0.876 0.323", "H -0.832 -1.219 2.208", "H -0.158 -1.939 1.014", "H 0.630 -1.794 -2.916", "H 1.270 -1.890 -0.811"], "saddle 1": ["O 0.948 0.507 -2.245", "Si 0.551 -0.853 -1.158", "Sn 1.956 0.140 0.837", "O 0.056 -2.051 0.219", "O -0.817 -3.121 -0.285", "O -1.641 -0.730 1.667", "O -2.053 1.465 0.735", "O -0.337 2.489 -0.928", "H 1.894 0.699 -2.346", "H -0.893 -0.631 -1.438", "H 1.209 -1.941 -1.933", "H 2.996 1.418 0.295", "H 3.024 -0.980 1.616", "H 1.060 0.842 2.138", "H -2.894 1.432 0.249", "H -0.178 -3.834 -0.458", "H -0.956 -1.268 1.133", "H -1.265 -0.616 2.556", "H -1.350 1.823 0.086", "H -1.819 0.389 1.169", "H 0.177 1.828 -1.469", "H 0.333 2.993 -0.440"], "intermediate 1": ["O -2.057 -1.185 0.291", "Si -0.289 -1.410 0.499", "Sn -0.050 0.744 2.001", "O 2.232 -2.447 -0.001", "O 1.571 -1.300 0.643", "O 2.073 0.626 -1.179", "O 0.019 2.053 -1.457", "O -2.201 0.910 -1.327", "H -2.565 -1.064 1.109", "H -0.345 -2.701 1.241", "H -0.162 -1.519 -0.980", "H 0.112 0.372 3.687", "H 1.271 1.812 1.683", "H -1.451 1.763 1.929", "H 2.310 -3.076 0.738", "H 1.949 -0.087 -0.490", "H 0.854 1.421 -1.337", "H 2.283 0.160 -2.004", "H -0.904 1.529 -1.396", "H 0.038 2.702 -0.732", "H -2.220 0.109 -0.717", "H -2.470 0.586 -2.201"], "saddle 2": ["O 0.711 0.824 -2.060", "Si 0.521 -0.759 -1.199", "Sn 2.006 0.086 0.799", "O 0.265 -2.197 -0.051", "O -0.612 -3.209 -0.660", "O -1.408 -1.000 1.728", "O -2.055 1.376 0.917", "O -0.661 2.530 -0.695", "H 1.624 1.108 -2.227", "H -0.952 -0.597 -1.330", "H 1.186 -1.592 -2.239", "H 3.481 0.781 0.210", "H 2.510 -1.049 2.003", "H 1.275 1.371 1.698", "H -2.941 1.280 0.528", "H 0.033 -3.850 -1.008", "H -0.788 -1.500 1.132", "H -0.953 -0.948 2.583", "H -1.361 1.898 0.141", "H -1.752 0.441 1.202", "H -0.083 1.901 -1.261", "H -0.046 3.104 -0.210"], "intermediate 2": ["O 0.890 1.044 -2.214", "Si 0.502 -0.942 -1.040", "Sn 1.923 0.146 0.820", "O 0.144 -2.363 -0.073", "O -0.746 -3.258 -0.812", "O -1.373 -1.251 1.995", "O -2.038 1.282 1.082", "O -0.714 2.723 -0.849", "H 1.803 1.373 -2.235", "H -0.862 -0.459 -1.330", "H 1.207 -1.518 -2.205", "H 3.419 0.686 0.166", "H 2.279 -0.950 2.096", "H 1.143 1.510 1.508", "H -2.976 1.207 0.852", "H -0.162 -4.018 -0.986", "H -0.842 -1.750 1.334", "H -0.792 -1.172 2.767", "H -1.156 2.180 -0.149", "H -1.776 0.377 1.381", "H 0.358 1.742 -1.742", "H -0.230 3.409 -0.365"], "saddle 3": ["O -0.827 -0.429 1.942", "Si 0.923 -0.276 1.252", "Sn 3.126 0.372 -0.187", "O 0.569 1.294 0.638", "O -0.783 1.962 1.094", "O -1.981 -1.058 -1.981", "O -2.329 -1.937 0.542", "O -0.177 1.010 -2.076", "H -1.458 -1.047 1.402", "H 1.559 -0.353 2.585", "H 0.739 -1.587 0.579", "H 4.334 -0.872 -0.003", "H 2.911 0.479 -1.907", "H 3.972 1.832 0.217", "H -1.241 0.470 1.939", "H -0.423 2.687 1.637", "H -1.337 -0.306 -2.026", "H -2.793 -0.720 -2.390", "H -2.253 -1.607 -0.396", "H -3.265 -1.844 0.779", "H 0.081 1.206 -1.151", "H 0.654 0.722 -2.488"], "the products' complex": ["O -1.371 -1.461 0.047", "Si 0.159 -2.088 0.009", "Sn 2.532 0.056 1.082", "O 1.280 -0.925 -0.216", "O 0.308 1.109 -1.880", "O -2.184 -0.115 -2.243", "O -1.679 0.565 1.753", "O -0.353 2.512 0.380", "H -1.532 -0.736 0.719", "H 0.436 -2.801 1.283", "H 0.162 -3.026 -1.135", "H 3.846 -1.016 1.246", "H 2.868 1.481 0.219", "H 1.594 0.253 2.489", "H -1.983 -0.681 -1.461", "H 0.725 0.368 -1.386", "H -2.263 -0.732 -2.986", "H -0.567 0.745 -2.147", "H -1.174 1.296 1.308", "H -1.199 0.391 2.577", "H -0.091 2.058 -0.463", "H 0.486 2.746 0.806"], "saddle 4": ["O -0.465 -0.958 1.137", "Si 1.028 -0.752 0.373", "Sn 2.439 -0.111 2.610", "O -0.558 -2.338 -1.406", "O 0.115 -1.062 -1.317", "O -1.584 0.534 -1.959", "O -0.299 2.857 -1.657", "O -2.876 0.096 0.312", "H -0.443 -0.915 2.104", "H 1.845 -1.952 0.076", "H 1.348 0.540 -0.292", "H 4.129 0.177 2.268", "H 2.030 1.338 3.498", "H 2.559 -1.270 3.913", "H -0.107 -2.746 -2.167", "H -0.717 -0.263 -1.664", "H -1.153 1.434 -1.893", "H -2.208 0.462 -1.179", "H 0.517 2.605 -1.194", "H 0.004 3.271 -2.481", "H -2.063 -0.341 0.664", "H -3.540 -0.608 0.255"], "intermediate 3": ["O 0.650 0.007 1.907", "Si -0.457 -1.150 2.271", "Sn -0.758 2.881 0.522", "O -0.180 -2.657 0.191", "O -1.157 -1.848 0.894", "O 2.480 -0.015 -0.176", "O 0.849 -1.152 -1.752", "O -0.812 0.542 -2.673", "H 0.282 0.884 1.588", "H -1.661 -0.587 2.907", "H 0.249 -2.194 3.030", "H -2.430 3.482 0.753", "H -0.096 4.535 0.343", "H -1.003 2.733 -1.263", "H -0.889 1.346 -2.106", "H -0.680 -3.479 0.028", "H 3.274 -0.550 -0.021", "H 1.965 -0.050 0.663", "H 0.161 -0.459 -2.100", "H 0.376 -1.776 -1.133", "H 1.550 -0.667 -1.158", "H -1.711 0.176 -2.713"], "saddle 5": ["O 1.319 0.315 1.893", "Si -0.094 -0.533 2.130", "Sn -1.547 2.204 0.799", "O -0.972 -2.103 0.193", "O -1.062 -0.657 0.732", "O 2.738 -0.661 -0.278", "O 0.753 -1.437 -1.676", "O -0.150 0.720 -2.698", "H 1.212 1.274 1.761", "H -0.863 -0.084 3.301", "H 0.413 -1.901 2.353", "H -3.300 2.018 0.531", "H -1.637 3.974 1.076", "H -1.185 2.388 -0.953", "H -0.545 1.312 -2.017", "H -1.888 -2.204 -0.126", "H 3.317 -1.384 0.012", "H 2.340 -0.293 0.547", "H 0.367 -0.577 -2.095", "H 0.066 -1.781 -1.023", "H 1.581 -1.157 -1.119", "H -0.860 0.569 -3.343"]}, "run_times": ["search by a learned potential (OrbMol-v2) plus a model of solvation, 3 runs (13 to 22 atoms): 121 to 1,421 s each on 16 vCPUs (AMD EPYC).", "convergence of saddles, with the descents to their ends, by B3LYP-D4 in C-PCM water, in PySCF, 8 runs (22 atoms): 412 to 1,571 s each on 8 vCPUs (AMD EPYC, Intel Xeon).", "relaxation of the lowest candidates by B3LYP-D4 in C-PCM water, in PySCF, 6 runs (22 atoms): 103 to 702 s each on 8 vCPUs (AMD EPYC, Intel Xeon).", "search by a learned potential (OrbMol-v2) plus a model of solvation, 2 runs (22 atoms): 276 to 447 s each on 32 vCPUs (AMD EPYC).", "vibrations by B3LYP-D4 in C-PCM water, in PySCF, 10 runs (22 atoms): 333 to 510 s each on 16 vCPUs (AMD EPYC, Intel Xeon).", "def2-TZVPD single points in PySCF, in four functionals in SMD water, and in ωB97M-V also in C-PCM and a vacuum, 16 runs (3 to 22 atoms): 18 to 640 s each on 4 vCPUs (AMD EPYC, Intel Xeon).", "search by a learned potential (OrbMol-v2) plus a model of solvation, 4 runs (3 to 10 atoms): 10 to 225 s each on 4 vCPUs (AMD EPYC, Intel Xeon).", "relaxation of the lowest candidates by B3LYP-D4 in C-PCM water, in PySCF, 5 runs (3 to 13 atoms): 17 to 157 s each on 4 vCPUs (AMD EPYC).", "vibrations by B3LYP-D4 in C-PCM water, in PySCF, 5 runs (3 to 13 atoms): 7 to 184 s each on 4 vCPUs (AMD EPYC, Intel Xeon)."]}